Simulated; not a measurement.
{"formula": "NbFeCoIn", "space_group": "F-43m", "property": "magnetocrystalline anisotropy and orbital moments", "method": {"name": "r²SCAN with spin–orbit coupling, in the projected form, by second variation, summed by tetrahedra", "program": "dft", "known_error": "On 20 ferromagnetic metals in our tests, given their measured structures and orders, it had the measured easy direction for 16 and the anisotropy constant within a factor of two for 10, but another order can reverse its sign. r²SCAN has no unique form for spins that can tilt. On 60 random magnets with small cells, in the DFT code but with smearing, older PAW data and coarser k-meshes, the spin–orbit part in its multicollinear form, which we trust less, differed from the projected form's by a median of 21%, and had the other sign for 6. In the projected form, second variation came within 10% of self-consistent runs for 56 of the 58 of those that had both."}, "notes": ["The anisotropy is for 0 K, and includes the dipolar energy. We haven't tested the orbital moments against measurements.", "The remaining notes are on the crystal's structure and ground state.", "r²SCAN puts the magnetic metals Cr, Fe and Co too low in energy beside many of their compounds, so one that has been made can seem unstable, most of all where that element is among its competing phases.", "r²SCAN can give a metal moments that are too large, or that the real one lacks, and can choose the wrong order."], "caution": "The crystal's structure or ground state is in some doubt; see the notes after the results.", "structure": {"cell": {"a": 6.192}, "sites": [["Nb", "4a", 0, 0, 0], ["Fe", "4c", 0.25, 0.25, 0.25], ["Co", "4d", 0.75, 0.75, 0.75], ["In", "4b", 0.5, 0.5, 0.5]], "relaxed_in": "r²SCAN", "starting_structure": "a calculated one from the Open Quantum Materials Database"}, "values": {"anisotropy_constant_MJ_per_m3": -0.42, "anisotropy_energy_meV_per_magnetic_atom": -0.077, "easy_plane_at_right_angles_to": "c", "direction_is_clear_of_the_k_point_error": true, "orbital_moments_μB": {"spins along c": {"Fe": 0.046, "Co": 0.068}, "spins along a": {"Fe": 0.052, "Co": 0.069}}}, "ground_state": {"method": "r²SCAN", "program": "dft", "energy_above_hull_meV_per_atom": 128, "magnetic_order": "antiferromagnetic"}, "notes_on_the_results": {"notes": ["In the calculated order, spins are opposed in 1/3 of the Co–Fe pairs at 3.10 Å and in 2/3 of the Co–Co pairs at 4.38 Å. The real crystal's pattern can be another.", "Spin–orbit coupling is added to the collinear state by second variation. In r²SCAN the spin moments within atomic spheres are Fe ±2.15, Co ±1.58 μB. The magnetic atoms are taken to be those of Fe and Co.", "The spins lie in the plane at right angles to c. Along c they cost 0.077 meV per magnetic atom more, so K = −0.42 MJ/m³, to within about 0.01 from the k-points and how they are summed. The order has less symmetry than the crystal, and this is for the domain whose spins are reversed by the shortest step along [011] and kept by that along [110].", "In meV per magnetic atom, the energy along a less that along c is made of −0.0384 from spin–orbit coupling in second variation with smearing, −0.0036 from removing the smearing and −0.0354 from the dipolar fields between the atoms (without a sample's shape). Half the change in each element's spin–orbit energy is Nb −0.0036, Fe −0.0489, Co −0.0143, In +0.0269. That splits what two elements cause together equally between them, and would add up to the first part if second order were exact.", "Orbital moments are means over a site's atoms, projected on orthogonalised (Löwdin) atomic orbitals, in second variation, and positive where parallel to the atom's spin.", "The dipolar part is summed over the spin density of the run without spin–orbit coupling. It leaves out each atom's field on itself, taking an atom to be all the points that lie nearest to it. With touching spheres as the atoms, it would be −0.034 meV per magnetic atom, in place of −0.035.", "In its projected form, r²SCAN sees the spin density only along the direction that is being tested, so a tilt of the spins away from that direction has no exchange field.", "The finest k-mesh has 3,456 points. The directions' energies are summed on it by tetrahedra, which have no smearing but converge more slowly with the k-mesh. The density, the spin and orbital moments and the elements' shares have a Gaussian smearing of 0.1 eV. The PAW data and the cutoff, of 561 eV, are the defaults of the DFT code.", "The remaining notes are on the crystal's structure and ground state.", "In its magnetic order, a distortion strains the crystal by up to 2.0%, which is averaged out in the structure that is given."]}, "run_times": {"this_property": ["r²SCAN single point (8 atoms, 432 k-points, spin-polarised): 40 s on 4 vCPUs (Intel Xeon).", "NumPy and SciPy, dipolar sum over the spin density: 4 s on 4 vCPUs (Intel Xeon).", "r²SCAN single point with force-theorem magnetic anisotropy, continued from the converged state (8 atoms, 432 k-points, 3,456-point k-mesh for the non-self-consistent bands, spin-polarised): 6.1 min on 4 vCPUs (Intel Xeon).", "Together these used 27 vCPU-minutes."]}}